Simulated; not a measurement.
{"formula": "Ge4Se3S", "space_group": "P-1", "property": "a dopant's or impurity's charge states, levels and formation energy", "of": {"defect": "Pt on Ge's site", "site": ["Ge", "2i", 0.2418, 0.616, 0.6208]}, "series": ["Guests on Ge's site in Ge4Se3S (P-1)", "Pt on Ge's site in different crystals"], "results": {"r²SCAN+rVV10": {"method": {"name": "r²SCAN+rVV10 supercell at one k-point, searched from several starting structures in PBEsol, corrected for its size, and set against HSE06's band edges, with the energies of the states that are stable or nearly so from a larger supercell of 144 atoms at four k-points", "program": "VASP 6.6.1 for the supercells and the alignment of the band edges, and our DFT code for the host's permittivities, gap in HSE06 and competing phases, with our own scripts for the search, the relaxations and the size correction", "known_error": "As it's run here, against 33 measured levels of 4d and 5d metals on a site (21 in Si or Ge), this method was 0.18 eV off on average, or 14% of the gap (35% at worst), and mostly too high, where guessing mid-gap is 26% off. Any that it didn't find in the gap (5) count as at its edge. That passed our mark. The tests of the method as it's run here weren't blind: the calculation, and our rules for which values count, were refined after results on those cases had been seen, though nothing was fitted to them. Formation energies were checked only for 8 interstitial 3d metals in Si, and were 0.43 eV (16%) from measured ones on average, and mostly too low.", "formation_energies": "They are VASP's, all raised by 0.09 eV, which is our DFT code's difference from it on single points at a charge of −2, each with its own elements. That is because VASP's PAW files here are lighter."}, "values": {"host_band_gap_in_HSE06_eV": 1.46, "stable_charges": [1, 0, -2], "further_charges_may_be_stable": true, "transition_levels": [{"charges": "+1/0"}, {"charges": "0/-2", "above_valence_band_eV": 0.69, "below_conduction_band_eV": 0.76}], "formation_energy_with_fermi_level_at_valence_band_top_eV": {"+1": 2.12, "0": 2.31, "-1": 3.09, "-2": 3.69}, "formation_energy_with_fermi_level_in_mid_gap_eV": 2.24, "growth_for_these_energies": {"favours_the_defect": "most", "chemical_potentials_from_elements_at_0_K_eV": {"Pt": -1.48, "Ge": 0.0}, "in_equilibrium_with": ["the phases into which the crystal would decompose, in its place", "elemental Ge", "solid GeS₂ from the Materials Project", "solid PtGeS from the Materials Project"]}, "unpaired_electrons": {"+1": 1, "0": 0, "-2": 0}}, "bader_charges": {"method": "Bader's partition of r²SCAN+rVV10's density in our DFT code, on VASP's structures and spins, in units of e. They are usually much smaller than formal charges.", "by_the_cell's_charge": {"+1": {"guest": 0.02, "atom_that_it_replaces": 0.74, "nearest_neighbours": [{"element": "Ge", "count": 2, "mean_charge": 0.82, "in_the_perfect_crystal": 0.74}, {"element": "Se", "count": 3, "mean_charge": -0.5, "in_the_perfect_crystal": -0.68}, {"element": "S", "count": 1, "mean_charge": -0.71, "in_the_perfect_crystal": -0.86}]}, "0": {"guest": -0.1, "atom_that_it_replaces": 0.74, "nearest_neighbours": [{"element": "Ge", "count": 2, "mean_charge": 0.82, "in_the_perfect_crystal": 0.74}, {"element": "Se", "count": 2, "mean_charge": -0.49, "in_the_perfect_crystal": -0.68}, {"element": "S", "count": 1, "mean_charge": -0.71, "in_the_perfect_crystal": -0.86}]}, "−2": {"guest": -0.3, "atom_that_it_replaces": 0.74, "nearest_neighbours": [{"element": "Ge", "count": 2, "mean_charge": 0.74, "in_the_perfect_crystal": 0.74}, {"element": "Se", "count": 3, "mean_charge": -0.59, "in_the_perfect_crystal": -0.68}, {"element": "S", "count": 1, "mean_charge": -0.87, "in_the_perfect_crystal": -0.86}]}}}, "second_code": {"method": "Our DFT code repeated the stable states in r²SCAN+rVV10 as single points on VASP's structures and spins, with its own PAW files and its own energies of the elements. It then searched each for a lower electronic state, with the spin free and the atoms held. The structures, the band edges, any change in a larger supercell and any hydrogen-like estimate are taken from the first calculation, so those aren't checked.", "levels_above_valence_band": {"(+1/0)": {"dft_eV": 0.2, "difference_as_percent_of_the_gap": 0.4}, "(0/−2)": {"VASP_eV": 0.69, "dft_eV": 0.71, "difference_as_percent_of_the_gap": 1.6}}, "formation_energy_from_the_elements_in_mid_gap": {"VASP_eV": 0.68, "dft_eV": 0.76, "difference_as_percent": 12.4}, "search_by_charge": {"+1": "It found no state more than 0.05 eV lower.", "0": "It found no state more than 0.05 eV lower.", "−2": "It found no state more than 0.05 eV lower."}}}, "HSE06": {"method": {"name": "HSE06 supercell at one k-point, with the atoms relaxed from where r²SCAN+rVV10 left them after a search in PBEsol, and corrected for its size, with r²SCAN+rVV10's changes of energy in a larger supercell of 144 atoms at four k-points", "program": "Our DFT code, after the semilocal runs in VASP 6.6.1, with our own scripts for the search, the relaxations and the size correction", "known_error": "As it's run here, against 33 measured levels of 4d and 5d metals on a site (21 in Si or Ge), this method was 0.12 eV off on average, or 10% of the gap (32% at worst), and mostly too high, where guessing mid-gap is 26% off. Any that it didn't find in the gap (6) count as at its edge. That passed our mark. The tests of the method as it's run here weren't blind: the calculation, and our rules for which values count, were refined after results on those cases had been seen, though nothing was fitted to them."}, "values": {"host_band_gap_eV": 1.46, "stable_charges": [1, 0, -2], "further_charges_may_be_stable": true, "transition_levels": [{"charges": "+1/0", "above_valence_band_eV": 0.11, "below_conduction_band_eV": 1.36}, {"charges": "0/-2", "above_valence_band_eV": 0.8, "below_conduction_band_eV": 0.67}]}}, "DD-RSH-CAM": {"method": {"name": "DD-RSH-CAM supercell at one k-point, with the atoms relaxed from where r²SCAN+rVV10 left them after a search in PBEsol, and corrected for its size, with r²SCAN+rVV10's changes of energy in a larger supercell of 144 atoms at four k-points", "program": "Our DFT code, after the semilocal runs in VASP 6.6.1, with our own scripts for the search, the relaxations and the size correction", "known_error": "As it's run here, against 31 measured levels of 4d and 5d metals on a site (21 in Si or Ge), this method was 0.17 eV off on average, or 13% of the gap (32% at worst), and mostly too high, where guessing mid-gap is 25% off. Any that it didn't find in the gap (6) count as at its edge. That passed our mark. It gave no value for 2 more. The tests of the method as it's run here weren't blind: the calculation, and our rules for which values count, were refined after results on those cases had been seen, though nothing was fitted to them."}, "values": {"host_band_gap_eV": 1.41, "stable_charges": [1, 0, -1, -2], "transition_levels": [{"charges": "+1/0", "above_valence_band_eV": 0.1, "below_conduction_band_eV": 1.31}, {"charges": "0/-1", "above_valence_band_eV": 0.77, "below_conduction_band_eV": 0.64}, {"charges": "-1/-2", "above_valence_band_eV": 0.82, "below_conduction_band_eV": 0.6}], "capture_of_a_carrier": {"charge_before": -1, "captures": "hole", "zero_phonon_line_eV": 0.77, "relaxation_energy_eV": 0.52, "mean_phonon_energy_meV": null, "huang_rhys_factor": null, "classical_barrier_to_nonradiative_capture_eV": null, "emission_peak_if_radiative_eV": null, "emission_width_at_300_K_eV": null}}}}, "formation_energy_from_the_elements_in_mid_gap": {"about": "The guest comes from its element at 0 K, and any atom that it replaces returns to its own, so no compound limits their chemical potentials. The Fermi level is in the middle of HSE06's gap, and each method has its own lowest charge there. The elements have r²SCAN's structures and magnetic orders in each method, but for weak moments and moves worth under 0.05 eV, and any change that r²SCAN found in a larger supercell is added in each. Unless it's noted otherwise, the r²SCAN and rev-vdW-DF2 values are VASP's, shifted by our DFT code's difference from it on single points in r²SCAN. The HSE06 value comes from the same code and supercells as its levels, with no dispersion forces. The rev-vdW-DF2 value comes from single points in VASP on r²SCAN's structures and spins, at each charge within 0.5 eV of the lowest in r²SCAN. HSE06's and rev-vdW-DF2's formation energies haven't been checked against measurements. The charge in mid-gap is −2 in r²SCAN+rVV10, 0 in HSE06, −2 in rev-vdW-DF2. HSE06's value rests on elemental Pt, and a hybrid is poorly suited to a metal with partly filled d bands.", "r²SCAN+rVV10": {"program": "VASP, shifted towards our DFT code", "charge": -2, "energy_eV": 0.76}, "HSE06": {"program": "our DFT code", "charge": 0, "energy_eV": 0.45, "by_charge_with_fermi_level_at_valence_band_top_eV": {"+1": 0.35, "0": 0.45, "−2": 2.05}}, "rev-vdW-DF2": {"program": "VASP, shifted towards our DFT code", "charge": -2, "energy_eV": 1.02}, "agreement": {"on_the_sign": "they agree", "spread_eV": 0.57, "spread_as_percent_of_the_mean_size": 77}}, "explaining_quantities": {"about": "These are for the first supercell, and the charges that came out stable, except those whose energy is only an estimate. Each functional relaxes from the last one's structure, and stops once it's predicted to gain under 8 meV more (16 in r²SCAN, after its first step), so distances may be a few hundredths of an Å off its own minimum, or still the last one's. One k-point can split bonds that should be equal, by as much as 6% for a soft centre in a narrow gap, and so a splitting of that size doesn't show a real distortion. A guest's move off its site may be false too. Orbitals are Kohn–Sham ones at the supercell's one k-point, which misses the band edges, and count from that functional's own valence-band top with no correction for the cell's charge, so they aren't transition levels. The nearest atoms needn't all be bonded.", "host_band_edges_on_r²SCAN+rVV10's_structure_with_the_mean_potentials_aligned": {"r²SCAN+rVV10": {"valence_band_top_eV": 0.0, "conduction_band_bottom_eV": 1.1}, "HSE06": {"valence_band_top_eV": -0.16, "conduction_band_bottom_eV": 1.3}}, "host_static_permittivity_in_r²SCAN_principal_values": [17.0, 17.6, 21.9], "r²SCAN+rVV10": {"moments_and_shares": "within VASP's atomic spheres", "nearest_atoms_of_the_replaced_atom_Å": {"S": [2.44], "Se": [2.57, 2.59]}, "by_charge": {"+1": {"nearest_atoms_Å": {"S": [2.49], "Se": [2.51, 2.57, 2.63], "Ge": [2.69, 2.7]}, "guest_off_its_site_Å": 0.94, "largest_move_of_a_host_atom_Å": 0.97, "the_cell's_moment_μB": 1, "moment_on_the_guest_μB": 0.29, "highest_filled_orbital": {"eV": -0.05, "percent_on_the_guest": 22}, "lowest_empty_orbital": {"eV": 0.28, "percent_on_the_guest": 34}}, "0": {"nearest_atoms_Å": {"S": [2.39], "Se": [2.44, 2.51], "Ge": [2.46, 2.65]}, "guest_off_its_site_Å": 1.38, "largest_move_of_a_host_atom_Å": 0.5, "the_cell's_moment_μB": 0, "highest_filled_orbital": {"eV": -0.14, "percent_on_the_guest": 5}, "lowest_empty_orbital": {"eV": 0.78, "percent_on_the_guest": 32}}, "-2": {"nearest_atoms_Å": {"Se": [2.47, 2.57, 2.81], "Ge": [2.49, 2.5], "S": [2.8]}, "guest_off_its_site_Å": 0.97, "largest_move_of_a_host_atom_Å": 1.0, "the_cell's_moment_μB": 0, "highest_filled_orbital": {"eV": 0.21, "percent_on_the_guest": 19}, "lowest_empty_orbital": {"eV": 1.22, "percent_on_the_guest": 27}}}}, "HSE06": {"moments_and_shares": "Hirshfeld's and Voronoi's, in our DFT code", "nearest_atoms_of_the_replaced_atom_Å": {"S": [2.43], "Se": [2.57, 2.57]}, "by_charge": {"+1": {"nearest_atoms_Å": {"S": [2.48], "Se": [2.49, 2.53, 2.61], "Ge": [2.71, 2.73]}, "guest_off_its_site_Å": 0.92, "largest_move_of_a_host_atom_Å": 0.98, "the_cell's_moment_μB": 1, "moment_on_the_guest_μB": 0.32, "highest_filled_orbital": {"eV": -0.07, "percent_on_the_guest": 13}, "lowest_empty_orbital": {"eV": 0.66, "percent_on_the_guest": 25}}, "0": {"nearest_atoms_Å": {"S": [2.39], "Se": [2.42, 2.47], "Ge": [2.48, 2.69]}, "guest_off_its_site_Å": 1.37, "largest_move_of_a_host_atom_Å": 0.49, "the_cell's_moment_μB": 0, "highest_filled_orbital": {"eV": -0.14, "percent_on_the_guest": 3}, "lowest_empty_orbital": {"eV": 1.28, "percent_on_the_guest": 21}}, "-2": {"nearest_atoms_Å": {"Se": [2.46, 2.55, 2.8], "Ge": [2.51, 2.51], "S": [2.81]}, "guest_off_its_site_Å": 0.97, "largest_move_of_a_host_atom_Å": 1.0, "the_cell's_moment_μB": 0, "lowest_empty_orbital": {"eV": 1.64, "percent_on_the_guest": 16}}}}, "DD-RSH-CAM": {"moments_and_shares": "Hirshfeld's and Voronoi's, in our DFT code", "nearest_atoms_of_the_replaced_atom_Å": {"S": [2.43], "Se": [2.58, 2.58]}, "by_charge": {"+1": {"nearest_atoms_Å": {"S": [2.49], "Se": [2.5, 2.54, 2.61], "Ge": [2.72, 2.73]}, "guest_off_its_site_Å": 0.91, "largest_move_of_a_host_atom_Å": 0.97, "the_cell's_moment_μB": 1, "moment_on_the_guest_μB": 0.34, "highest_filled_orbital": {"eV": -0.11, "percent_on_the_guest": 8}, "lowest_empty_orbital": {"eV": 0.69, "percent_on_the_guest": 24}}, "0": {"nearest_atoms_Å": {"S": [2.4], "Se": [2.43, 2.48], "Ge": [2.49, 2.69]}, "guest_off_its_site_Å": 1.36, "largest_move_of_a_host_atom_Å": 0.48, "the_cell's_moment_μB": 0, "highest_filled_orbital": {"eV": -0.14, "percent_on_the_guest": 2}, "lowest_empty_orbital": {"eV": 1.26, "percent_on_the_guest": 20}}, "-1": {"nearest_atoms_Å": {"Se": [2.48, 2.56, 2.74], "Ge": [2.58, 2.59], "S": [2.72]}, "guest_off_its_site_Å": 0.94, "largest_move_of_a_host_atom_Å": 0.97, "the_cell's_moment_μB": 1, "highest_filled_orbital": {"eV": 0.25, "percent_on_the_guest": 13}, "lowest_empty_orbital": {"eV": 0.83, "percent_on_the_guest": 16}}, "-2": {"nearest_atoms_Å": {"Se": [2.47, 2.57, 2.82], "Ge": [2.51, 2.51], "S": [2.83]}, "guest_off_its_site_Å": 0.97, "largest_move_of_a_host_atom_Å": 0.99, "the_cell's_moment_μB": 0, "highest_filled_orbital": {"eV": 0.23}, "lowest_empty_orbital": {"eV": 1.62, "percent_on_the_guest": 14}}}}}, "structure": {"host": {"relaxed_in": "r²SCAN+rVV10", "relaxed_by": "our DFT code", "cell": {"a": 5.879, "b": 5.879, "c": 11.485, "alpha": 101.76, "beta": 102.22, "gamma": 100.71}, "sites": [["Ge", "2i", 0.1277, 0.246, 0.1248], ["Ge", "2i", 0.2418, 0.616, 0.6208], ["Ge", "2i", 0.2437, 0.8702, 0.3798], ["Ge", "2i", 0.3627, 0.2547, 0.8678], ["Se", "2i", 0.2075, 0.697, 0.1512], ["Se", "2i", 0.2975, 0.8064, 0.8498], ["Se", "2i", 0.3033, 0.2989, 0.3545], ["S", "2i", 0.1889, 0.2112, 0.6502]], "starting_structure": "an ordered model of a disordered alloy, made by putting other elements into a structure from the Materials Project or the Crystallography Open Database and relaxing it with the learned potential PET-OMat"}, "defect_in_r²SCAN+rVV10": {"supercell_vectors_Å": [[-11.759, 0.017, -0.021], [3.539, -2.952, -10.849], [-3.71, -11.548, 0.007]], "the_16_nearest_atoms_from_the_guest_by_charge_Å": {"+1": [["S", -0.15, -2.29, 0.97], ["Se", 1.18, -0.97, -1.99], ["Se", -0.65, 0.63, 2.41], ["Se", 2.37, 0.61, 0.99], ["Ge", -0.16, 2.24, -1.49], ["Ge", -2.26, -0.29, -1.45], ["Ge", -2.54, -2.65, 0.75], ["S", -2.46, 2.04, -2.04], ["Ge", 2.23, 3.15, 0.81], ["Se", -3.8, 0.7, 1.05], ["Ge", 1.15, -3.56, -1.62], ["Ge", 3.73, -0.42, -1.63], ["S", -1.42, 3.68, 1.09], ["Ge", 0.18, -2.46, 3.41], ["Ge", 3.27, -2.6, 0.91], ["Ge", 2.54, 0.32, 3.55]], "0": [["S", 1.3, -1.99, 0.29], ["Se", -2.1, 1.09, 0.58], ["Ge", -0.75, 0.01, -2.34], ["Se", 0.81, 0.81, 2.24], ["Ge", -1.12, -2.39, 0.18], ["Ge", -1.58, 0.54, 3.11], ["S", -0.76, 2.32, -2.76], ["Se", -1.64, -1.98, 2.69], ["Se", 2.69, -0.51, -2.67], ["Ge", 1.66, -2.2, 2.71], ["Ge", 1.66, 2.65, -2.38], ["S", 0.21, 3.91, 0.48], ["Se", 4.0, 0.84, 0.45], ["Se", -3.17, -0.54, -2.6], ["Ge", -2.17, 3.59, 0.25], ["Ge", 0.7, 3.35, 2.76]], "-2": [["Se", 1.15, -0.98, -1.95], ["Ge", -0.05, 2.23, -1.11], ["Ge", -2.19, -0.31, -1.16], ["Se", -0.63, 0.57, 2.42], ["S", -0.12, -2.55, 1.15], ["Se", 2.49, 0.53, 1.19], ["S", -2.4, 2.05, -1.86], ["Ge", -2.46, -2.74, 0.8], ["Ge", 2.36, 3.01, 0.85], ["Se", -3.79, 0.69, 1.11], ["Ge", 1.12, -3.52, -1.65], ["S", -1.37, 3.66, 1.16], ["Ge", 3.19, -2.59, 0.97], ["Ge", 3.86, -0.56, -1.73], ["Se", 0.58, 1.97, -3.85], ["Ge", 0.17, -2.61, 3.51]]}}}, "notes": {"on all the methods": ["Charges from +4 to −2 were calculated, in a supercell of 64 atoms whose images lie 11.8 Å apart. There, at one mean-value k-point, away from Γ, VASP relaxed 176 defect structures with PBEsol, and then, with r²SCAN+rVV10, the best at each charge that the defect held. A relaxation stops, often at its first step in the second functional, once it is predicted to gain under 4 meV more in the first or 8 meV in the second (16 after its first step), and that gain is counted. One that runs out of steps may have up to 50 meV left. The size correction (after Kumagai and Oba) uses a static permittivity of 17 to 22 by axis. Of the structures in PBEsol, 60 began from random distortions on the reported site, at charges of +2, +1, 0, −1 and −2, and 18 of these came to no usable end. Where PBEsol left other forms near the best there, the lowest few were relaxed in r²SCAN+rVV10 too. Last, six in PBEsol began from the best structure of a nearby charge. That stage found no clearly lower state that is counted. Each of three sites of Ge had its own search through the charges. The numbers here are for the site Ge2, on which the defect costs least in r²SCAN+rVV10, to within 0.05 eV, at a charge of 0. Of the four sites that Ge has, only three were calculated.", "The levels on the other sites are only for information, and are from r²SCAN+rVV10's energies in the first supercell, counted from HSE06's valence-band top. On Ge1 it costs 0.07 eV more in mid-gap, and has (0/−1) at 0.86 eV; (−1/−2) at 0.88 eV.", "Only the nearest neighbours are listed, so longer bonds may be left out.", "An element's sites are numbered in the order in which the structure lists them.", "Every value leaves out spin–orbit coupling, which in r²SCAN+rVV10 hardly changes the host's gap. It is strong in the 5d shell of Pt, so any level or spin that involves that shell is less sure.", "The host was relaxed with its symmetry kept. On a coarser k-mesh that both codes took, VASP's gap with the supercell's PAW files differs from our DFT code's in HSE06 by −0.006 eV (−0.4%), and in DD-RSH-CAM by +0.026 eV (+1.8%).", "DD-RSH-CAM's share of exact exchange comes from the electronic permittivity in r²SCAN, and wasn't made self-consistent. Fitted to the screening in the random-phase approximation on r²SCAN's bands, its inverse range is 1.24 Å⁻¹.", "The search can still miss a lower structure. In 91 settled defects of a random sample, twelve further random starting structures at each charge that they held lowered the least energy at some Fermi level by over 0.1 eV in 11, in r²SCAN's first supercell. The median of those falls was 0.4 eV (17% of the gap), and the largest 1.9 eV. Counting unstable charges too, 27 of 424 states fell by over 0.1 eV. This record's values include no such further random structures.", "To scale any error here, 0.1 eV is 6.9% of this crystal's gap in HSE06. The tests and other runs of ours that the methods' notes cite mostly used earlier builds of the programs."], "on r²SCAN+rVV10": ["Aligned by the mean electrostatic potential, HSE06's valence-band top lies 0.16 eV below r²SCAN+rVV10's, and its conduction-band bottom 0.19 eV above r²SCAN+rVV10's, whose gap is 1.10 eV with the supercell's settings. Unless it is said below, a deep level stays put while those edges move, so its depth changes by that edge's shift.", "With r²SCAN+rVV10, VASP also relaxed the states that are stable or nearly so in a larger supercell, of 144 atoms whose images lie 15.6 Å apart, and corrected them likewise. That changed their energies by −0.06 eV at +2, −0.09 eV at +1, +0.06 eV at 0, −0.13 eV at −1 and −0.05 eV at −2. In that cell they and the perfect crystal were last relaxed with four k-points in place of one, which by itself changed their energies by up to 0.07 eV, except that a state with a trapped or a widely spread carrier kept one, and takes that change from a state without it. The results include those changes, while the structures and the relaxation that follows a capture are the first cell's. Any other charge takes the change of the nearest one that was repeated. Counting from the valence-band top, the first cell alone gave (+1/0) at 0.04 eV; (0/−2) at 0.74 eV. A still larger cell might move (+1/0) by up to as much again, either way.", "The level (0/−2) takes more than one electron at once, but there the charge −1 lies 0.09 eV higher, so near that a negative U isn't shown.", "At a charge of +1, with one unpaired electron and 37% of the atoms' spin on one Pt, it has 1 S at 2.49 Å, 3 Se at 2.51 to 2.63 Å and 2 Ge at 2.70 Å, where Ge had 1 S at 2.44 Å and 2 Se at 2.57 Å, and lies 0.9 Å off the site, and one Se atom has moved 1.0 Å towards the defect's site. At a charge of 0, it has 1 S at 2.39 Å, 2 Se at 2.44 to 2.51 Å and 2 Ge at 2.46 to 2.65 Å, where Ge had 1 S at 2.44 Å and 2 Se at 2.57 Å (of which 1 Se is now 4.11 Å away), and lies 1.4 Å off the site. At a charge of −2, it has 3 Se at 2.47 to 2.81 Å, 2 Ge at 2.49 Å and 1 S at 2.80 Å, where Ge had 1 S at 2.44 Å and 2 Se at 2.57 Å, and lies 1.0 Å off the site, and one Se atom has moved 1.0 Å towards the defect's site.", "These energies put the crystal 31 meV per atom above its competing phases of other formulas, so it is taken as level with them, which narrows the chemical potentials' range or fixes them.", "The following capture's numbers are only for information, and aren't settled, since a carrier has a wide orbital, which so small a cell confines. At a charge of −1 the defect can capture a hole from the valence-band top, which frees 0.78 eV. The atoms then rearrange, by 26.4 amu^½ Å in mass-weighted distance. An atom moves by 1.5 Å or more, even to the nearest copy of the final structure. Any error in HSE06's gap passes into these energies. This capture is at the level (0/−1), 0.78 eV above the valence-band top and 0.68 eV below the conduction-band bottom. That isn't among the levels above, since the state at a charge of −1 misses being stable by 0.09 eV where it comes nearest. In that state, with one unpaired electron, it has 3 Se at 2.48 to 2.73 Å, 2 Ge at 2.56 Å and 1 S at 2.68 Å, where Ge had 1 S at 2.44 Å and 2 Se at 2.57 Å, and lies 0.9 Å off the site, and one Se atom has moved 1.0 Å towards the defect's site.", "Where Pt has a partly filled d or f shell, its levels are less sure, since r²SCAN misplaces such a shell.", "These numbers aren't settled, and are only for information. With the Fermi level at the valence-band top, the formation energy came out at 2.17 eV at a charge of +2.", "The chemical potentials rest on energies at 0 K in r²SCAN+rVV10, by our DFT code, of the elements, the host and any competing phases, each relaxed within its symmetry and searched for lower magnetic states in small cells. Those phases were picked from lists of known and predicted crystals by earlier calculations and learned potentials' estimates, so one may have been missed. Unmeasured cells that seem to be only the host with a little of the guest weren't counted."], "on HSE06": ["Our DFT code then relaxed the perfect cell and five of the defect's structures in HSE06, on the same lattice but without dispersion forces. The perfect cell's atoms moved by up to 0.02 Å, which gained 0.02 eV, and the defect's structures were given the same moves beforehand. The valence-band top and the gap of 1.47 eV are HSE06's by our DFT code for the crystal's own cell, whose atoms were relaxed likewise, but on a k-mesh and with its symmetry kept. That widened the gap by 0.01 eV.", "At each structure's end our DFT code searched for a lower electronic state, with the net spin free. The atoms were held in that search, so it can miss a state that is lower only once they have moved. For the states that count it found none more than 0.03 eV lower.", "With r²SCAN+rVV10, VASP also relaxed the states that are stable or nearly so in a larger supercell, of 144 atoms whose images lie 15.6 Å apart, and corrected them likewise. That changed their energies by −0.06 eV at +2, −0.09 eV at +1, +0.06 eV at 0, −0.13 eV at −1 and −0.05 eV at −2. In that cell they and the perfect crystal were last relaxed with four k-points in place of one, which by itself changed their energies by up to 0.07 eV, except that a state with a trapped or a widely spread carrier kept one, and takes that change from a state without it. HSE06 wasn't run in that cell, and its energies at those charges are given the same changes. A still larger cell might move a level by up to as much again, either way. Any other charge takes the change of the nearest one that was repeated.", "As the Fermi level rises through the gap, the defect's charge goes from +1 to 0, then −2. (+1/0) lies 0.11 eV above the valence-band top and 1.36 eV below the conduction-band bottom. (0/−2) lies 0.80 eV above the valence-band top and 0.67 eV below the conduction-band bottom. It takes more than one electron at once, but there the charge −1 lies 0.01 eV higher, so near that a negative U isn't shown.", "Counting from the valence-band top, the study from r²SCAN+rVV10's energies, in HSE06's gap of 1.46 eV on r²SCAN's structure, has (+1/0) at 0.19 eV; (0/−2) at 0.69 eV.", "At a charge of +1, with one unpaired electron and 45% of the atoms' spin on one Pt and one Se, it has 1 S at 2.48 Å, 3 Se at 2.49 to 2.61 Å and 2 Ge at 2.72 Å, where Ge had 1 S at 2.44 Å and 2 Se at 2.56 Å, and lies 0.9 Å off the site, and one Se atom has moved 1.0 Å towards the defect's site. At a charge of 0, it has 1 S at 2.39 Å, 2 Se at 2.42 to 2.47 Å and 2 Ge at 2.48 to 2.69 Å, where Ge had 1 S at 2.44 Å and 2 Se at 2.56 Å (of which 1 Se is now 4.14 Å away), and lies 1.4 Å off the site. At a charge of −2, it has 3 Se at 2.46 to 2.80 Å, 2 Ge at 2.51 Å and 1 S at 2.81 Å, where Ge had 1 S at 2.44 Å and 2 Se at 2.56 Å, and lies 1.0 Å off the site, and one Se atom has moved 1.0 Å towards the defect's site.", "The defect's own relaxation in HSE06 gained 0.05 eV at +2, 0.03 eV at +1, 0.04 eV at 0, 0.03 eV at −1 and 0.03 eV at −2.", "The following capture's numbers are only for information, and aren't settled, since one of its two states isn't counted as stable. At a charge of −2 the defect can capture a hole from the valence-band top, which frees 0.79 eV. The atoms then move, by 3.4 amu^½ Å in mass-weighted distance, and give 0.19 eV to phonons, so the emission peaks at 0.60 eV. Of that relaxation, 0.04 eV is the correction for the cell's size, mostly for the ions' polarisation beyond it. The motion and its forces are only those within the cell. By the forces that set off that motion, the phonons' mean energy is 16 meV, and so the Huang–Rhys factor is 12. That makes the band 0.13 eV wide at half its height in the cold, and 0.24 eV at 300 K. The two states' parabolas cross 0.47 eV up, which is the classical barrier to capture without light. Any error in HSE06's gap passes into these energies. This capture is at the level (−1/−2), 0.79 eV above the valence-band top and 0.67 eV below the conduction-band bottom. That isn't among the levels above, since the state at a charge of −1 misses being stable by 0.01 eV where it comes nearest. In that state, with one unpaired electron, it has 3 Se at 2.47 to 2.72 Å, 2 Ge at 2.58 Å and 1 S at 2.69 Å, where Ge had 1 S at 2.44 Å and 2 Se at 2.56 Å, and lies 0.9 Å off the site, and one Se atom has moved 1.0 Å towards the defect's site.", "Where Pt has a partly filled d or f shell, its levels are less sure, since its starting structures and spins come from semilocal functionals, and a hybrid too can misplace such a shell.", "The level (+1/0) lies so near the valence-band top that the charge +1 may not be stable."], "on DD-RSH-CAM": ["Our DFT code then relaxed the perfect cell and five of the defect's structures in DD-RSH-CAM, on the same lattice but without dispersion forces. The perfect cell's atoms moved by up to 0.02 Å, which gained 0.01 eV, and the defect's structures were given the same moves beforehand. The valence-band top and the gap of 1.41 eV are DD-RSH-CAM's by our DFT code for the crystal's own cell, whose atoms were relaxed likewise, but on a k-mesh and with its symmetry kept. That hardly changed the gap. DD-RSH-CAM's share of exact exchange falls from 100% at short range to 8% at long range, which is the inverse of the crystal's electronic permittivity, and is half way between at 0.4 Å.", "At each structure's end our DFT code searched for a lower electronic state, with the net spin free. The atoms were held in that search, so it can miss a state that is lower only once they have moved. For the states that count it found none more than 0.03 eV lower.", "With r²SCAN+rVV10, VASP also relaxed the states that are stable or nearly so in a larger supercell, of 144 atoms whose images lie 15.6 Å apart, and corrected them likewise. That changed their energies by −0.06 eV at +2, −0.09 eV at +1, +0.06 eV at 0, −0.13 eV at −1 and −0.05 eV at −2. In that cell they and the perfect crystal were last relaxed with four k-points in place of one, which by itself changed their energies by up to 0.07 eV, except that a state with a trapped or a widely spread carrier kept one, and takes that change from a state without it. DD-RSH-CAM wasn't run in that cell, and its energies at those charges are given the same changes. A still larger cell might move a level by up to as much again, either way. Any other charge takes the change of the nearest one that was repeated.", "As the Fermi level rises through the gap, the defect's charge goes from +1 to 0, then −1, then −2. (+1/0) lies 0.10 eV above the valence-band top and 1.31 eV below the conduction-band bottom. (0/−1) lies 0.77 eV above the valence-band top and 0.64 eV below the conduction-band bottom. (−1/−2) lies 0.82 eV above the valence-band top and 0.60 eV below the conduction-band bottom.", "Counting from the valence-band top, the study from r²SCAN+rVV10's energies, in HSE06's gap of 1.5 eV, has (+1/0) at 0.19 eV; (0/−2) at 0.69 eV.", "At a charge of +1, with one unpaired electron and 34% of the atoms' spin on one Pt, it has 1 S at 2.49 Å, 3 Se at 2.50 to 2.61 Å and 2 Ge at 2.73 Å, where Ge had 1 S at 2.44 Å and 2 Se at 2.57 Å, and lies 0.9 Å off the site, and one Se atom has moved 1.0 Å towards the defect's site. At a charge of 0, it has 1 S at 2.40 Å, 2 Se at 2.43 to 2.48 Å and 2 Ge at 2.49 to 2.69 Å, where Ge had 1 S at 2.44 Å and 2 Se at 2.57 Å (of which 1 Se is now 4.13 Å away), and lies 1.4 Å off the site. At a charge of −1, with one unpaired electron, it has 3 Se at 2.48 to 2.74 Å, 2 Ge at 2.58 Å and 1 S at 2.72 Å, where Ge had 1 S at 2.44 Å and 2 Se at 2.57 Å, and lies 0.9 Å off the site, and one Se atom has moved 1.0 Å towards the defect's site. At a charge of −2, it has 3 Se at 2.47 to 2.82 Å, 2 Ge at 2.51 Å and 1 S at 2.83 Å, where Ge had 1 S at 2.44 Å and 2 Se at 2.57 Å, and lies 1.0 Å off the site, and one Se atom has moved 1.0 Å towards the defect's site.", "The defect's own relaxation in DD-RSH-CAM gained 0.03 eV at +2, 0.03 eV at +1, 0.05 eV at 0, 0.04 eV at −1 and 0.03 eV at −2.", "At a charge of −1 the defect can capture a hole from the valence-band top, which frees 0.77 eV. The atoms then rearrange, by 26.5 amu^½ Å in mass-weighted distance, and give 0.52 eV to phonons, so the emission peaks at 0.25 eV. Of that relaxation, 0.04 eV is the correction for the cell's size, mostly for the ions' polarisation beyond it. The motion and its forces are only those within the cell. An atom moves by 1.5 Å or more, even to the nearest copy of the final structure. Any error in DD-RSH-CAM's gap passes into these energies. So this capture's relaxation probably includes a step from one well to another, which one pair of parabolas doesn't describe, and no phonon energy, Huang–Rhys factor, barrier or width is given. With the atoms held, the captured hole's level lies near its band as the supercell's own run has that, which needn't be at the edge from which these energies count. So it may be mixed with that band's states, which would weaken the forces, and the phonons' energy, the Huang–Rhys factor and any emission's width aren't settled. This isn't the light of a transition within Pt's own d or f shells, which wasn't calculated. By these energies so much of what the capture frees goes to phonons that it would hardly give light, so its peak is only for information. This hybrid's light, as it's calculated here, wasn't checked against measurement. This capture's relaxation rests on one k-point in the first supercell, and has no usable check on more. ", "Where Pt has a partly filled d or f shell, its levels are less sure, since its starting structures and spins come from semilocal functionals, and a hybrid too can misplace such a shell.", "The charge −1 is stable by only 0.02 eV, which is within this method's error, so it may not be stable at all. The level (+1/0) lies so near the valence-band top that the charge +1 may not be stable."]}, "run_times": ["HSE06 single point, with a search for lower states, in our DFT code, 2 runs (64 atoms): 461 to 949 s each on 8 vCPUs (AMD EPYC, Intel Xeon).", "HSE06 relaxation, with a search for lower states, in our DFT code, 6 runs (64 atoms): 195 to 776 s each on 8 vCPUs (AMD EPYC, Intel Xeon).", "HSE06 band edges of the host in our DFT code, 2 runs (16 atoms): 47 to 88 s each on 16 vCPUs (Intel Xeon).", "HSE06 relaxation of the host's own cell in our DFT code (16 atoms): 236 s on 8 vCPUs (Intel Xeon).", "DD-RSH-CAM single point, with a search for lower states, in our DFT code, 2 runs (64 atoms): 236 to 412 s each on 8 vCPUs (AMD EPYC, Intel Xeon).", "DD-RSH-CAM relaxation, with a search for lower states, in our DFT code, 6 runs (64 atoms): 487 to 934 s each on 8 vCPUs (AMD EPYC, Intel Xeon).", "DD-RSH-CAM band edges of the host in our DFT code, 2 runs (16 atoms): 44 to 118 s each on 16 vCPUs (Intel Xeon).", "DD-RSH-CAM relaxation of the host's own cell in our DFT code (16 atoms): 495 s on 8 vCPUs (Intel Xeon).", "HSE06 single point of a reference in our DFT code, 2 runs (1 to 2 atoms): 9 to 20 s each on 8 vCPUs (AMD EPYC).", "r²SCAN+rVV10 single point, with a search for lower states, in our DFT code, 4 runs (64 atoms): 76 to 205 s each on 8 vCPUs (AMD EPYC, Intel Xeon).", "r²SCAN+rVV10 single point of a reference in our DFT code, 2 runs (1 to 2 atoms): 3 to 4 s each on 8 vCPUs (AMD EPYC)."]}